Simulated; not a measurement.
{"material": "amorphous Ge₃₀Te₄₃Se₂₇", "family": "infrared chalcogenide glasses", "design": {"base": "Te", "second": "Ge", "second_percent": 30, "third": "Se", "third_percent": 27, "fourth": null, "fourth_percent": 0}, "nominal_atomic_percent": {"Ge": 30.0, "Se": 27.0, "Te": 43.0}, "method": "A learned potential (a NEP) cooled 6 melts of about 100 atoms (starting temperature 1200 K) at 0.7 K/ps, under 0.3 GPa, and another, PET-MAD, annealed them. r²SCAN+rVV10 then relaxed each glass's atoms and volume at 0 K. The melts were cooled under a load, which was chosen to bring six trial glasses near their measured densities. So fast a quench leaves more disorder than a real glass has, and the composition may really crystallise or unmix. The cells were relaxed in r²SCAN+rVV10 at one k-point, without spin, first by VASP and then more tightly by our DFT code, which moved a cell's atoms by up to 0.59 Å. The density, the neighbours, the spectrum and HSE06's levels are our DFT code's, of the cells as it left them. The moduli, the formation energy and any dielectric constant are VASP's, of the cells as VASP had left them. A cell counts as relaxed if no force is over 0.15 eV/Å. A learned potential proposes how the ions follow a strain or a field, and directions in which it slides are pinned. That can leave one cell's modulus a fifth too high. The moduli are Voigt's averages, an upper bound. Neighbours are counted within 0.4 Å of the sum of their covalent radii but not across four-membered rings, and their means are over the atoms. The mean bond length averages each kind of bond's median. The formation energy is from the elements' crystals and molecules, whose runs had their own cutoff and k-meshes, with no correction. The electrons' responses are plain r²SCAN's. The spectrum is our DFT code's, of independent electrons on a 2×2×2 mesh, with the empty bands raised by HSE06's shift. Tauc's line is fitted where α is 100,000 to 400,000 per cm. The index is at 1550 nm, from that spectrum alone. The index leaves out the defects' absorption, below the Tauc gap or under 0.25 eV in r²SCAN. From that cut up to the foot of the range of Tauc's fit, or to 0.2 eV above the cut if that is higher, ε₂ is capped by a curve of Tauc's form, (1 − cut/E)², which is scaled to meet the spectrum there, so that ε₂ falls to zero with no step. That shape is a choice. The index's standard error holds the cut and the cap still. A nearly gapless cell's index can be a fifth from the others'. In plain r²SCAN the mean gap of the cells is 0.55 eV at Γ, but 0.42 eV on the spectrum's mesh, so a gap at Γ can overstate a cell's band gap.", "check_against_measurements": {"summary": "Against measurements on chalcogenide films and glasses, this method's mean error, and its root-mean-square error in a change, were: density 3% low and 4% (32 cases, and 1 with no value); Young's modulus 14% low and 20% (32 cases); index 7% high and 11% (18 cases); dielectric constant κ 4% high and 24% (8 cases, and 2 with no value); Tauc gap 22% low and 29% (27 cases). Over amorphous materials of all sorts, they were 1% high and 2% for 50 bond lengths, and 1% high and 13% for 53 coordination numbers. Between like materials the Tauc gap did no better than predicting no change. There were too few cases to judge dielectric constant κ. No formation energy or thermal conductivity was compared. The check didn't have the cap on the spectrum, or our DFT code's relaxation, spectra and levels, so the errors with those are untested.", "properties": {"density": {"bar": "met", "least_change_taken_as_resolved": "10%"}, "Young's modulus": {"bar": "missed, with an error in a change of 20%, against a bar of 13% and 44% for predicting no change", "least_change_taken_as_resolved": "22%"}, "refractive index": {"bar": "missed, with an error in a change of 11%, against a bar of 3.5% and 22% for predicting no change", "least_change_taken_as_resolved": "13%"}, "mean bond length": {"bar": "missed, with an error in a change of 2.7% among films, against a bar of 2% and 22% for predicting no change", "least_change_taken_as_resolved": "4%"}, "mean coordination number": {"bar": "missed, with an error in a change of 13% (15% among films), against a bar of 10% and 69% for predicting no change", "least_change_taken_as_resolved": "17%"}}, "failed": {"Tauc gap, between like materials": "an error in a change of 29%, against a bar of 9% and 24% for predicting no change"}}, "density_g_per_cm3": {"mean": 4.975, "standard_error": 0.034, "cells": 6}, "youngs_modulus_gpa": null, "refractive_index": {"mean": 3.552, "standard_error": 0.062, "cells": 6}, "static_dielectric_constant": {"mean": 20.405, "standard_error": 5.114, "cells": 2}, "tauc_gap_ev": {"mean": 0.771, "standard_error": 0.064, "cells": 6}, "mean_coordination": {"mean": 2.653, "standard_error": 0.019, "cells": 6}, "mean_bond_length_angstrom": {"mean": 2.552, "standard_error": 0.005, "cells": 6}, "formation_energy_ev_per_atom": {"mean": -0.039, "standard_error": 0.004, "cells": 6}, "reuss_lower_bound_on_youngs_modulus_gpa": null, "neighbours": {"Ge": {"Ge": {"number": 0.144, "median_distance_angstrom": 2.505}, "Se": {"number": 1.794, "median_distance_angstrom": 2.391}, "Te": {"number": 1.883, "median_distance_angstrom": 2.622}}, "Se": {"Ge": {"number": 1.994, "median_distance_angstrom": 2.391}, "Te": {"number": 0.08, "median_distance_angstrom": 2.654}}, "Te": {"Ge": {"number": 1.314, "median_distance_angstrom": 2.622}, "Se": {"number": 0.05, "median_distance_angstrom": 2.654}, "Te": {"number": 0.837, "median_distance_angstrom": 2.807}}}, "spectrum": {"note": "Near and below the gap it includes the defect states that so fast a quench leaves. There one cell's transition can dominate, and so coarse a mesh can exaggerate it.", "photon_energy_ev": [0.3, 0.8, 1.3, 1.8, 2.3, 2.8, 3.3, 3.8], "epsilon_2": [0.0, 1.485, 4.319, 7.388, 9.77, 10.233, 9.348, 9.173]}, "each_cells_hse06_gap_between_levels_at_gamma_ev": [0.784, 0.435, 1.053, 0.914, 0.934, 0.924], "hse06_shift_of_the_spectrum_ev": 0.365, "each_cells_refractive_index": [3.569, 3.585, 3.416, 3.597, 3.351, 3.779], "notes_on_the_results": {"why_null": "Values of youngs_modulus_gpa and reuss_lower_bound_on_youngs_modulus_gpa that aren't known to be sound are left out.", "remarks": ["Cell 1 gave no response to a field. The electrons didn't reach self-consistency.", "Cell 2 gave no response to a field. As VASP had left it, its gap in r²SCAN is under 0.25 eV, which is too narrow for a finite field.", "HSE06's highest filled and lowest empty levels at Γ may be a defect's.", "HSE06's shift is how much further apart it puts the six levels on each side of the gap, on average, than r²SCAN does.", "Tauc's line is fitted to the cells' mean r²SCAN spectrum of independent electrons, raised by HSE06's shift, where α is 100,000 to 400,000 cm⁻¹.", "The cells that have a spectrum have a mean density of 4.975 g/cm³.", "These cells' mean spectrum absorbs at the index's wavelength (α is about 20,000 cm⁻¹, before any cap), so that figure is the real part.", "The index depends on the place and the shape of its cut. With a linear ramp from 0.2 eV below the cut to 0.2 eV above it, in place of the cap, it would be 3.622."]}, "run_times": ["melt and quench on a learned NEP in LAMMPS, and an anneal on PET-MAD-S 1.6, 6 runs (100 atoms): 646 to 679 s each on 4 vCPUs (Intel Xeon).", "r²SCAN+rVV10 relaxation in our DFT code, 6 runs (100 atoms): 123 to 372 s each on 8 vCPUs (AMD EPYC).", "r²SCAN optical spectrum and HSE06 levels in our DFT code, 6 runs (100 atoms): 131 to 236 s each on 16 vCPUs (AMD EPYC, Intel Xeon)."]}